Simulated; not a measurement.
{"compound": "Ca(hmds)2(tmeda)", "formula": "C18H52CaN4Si4", "g_per_mol": 477.1, "ligands_with_charges_guessed_from_their_bond_lengths": {"hmds": "C[Si](C)(C)[N-][Si](C)(C)C, bound by 1 N in the start", "tmeda": "CN(C)CCN(C)C, bound by 2 N in the start"}, "crystal": "This packing is hypothetical. The start is the measured structure of Sr(hmds)2(tmeda) (at 133 K, Schüler et al., 2019, doi:10.1039/c9dt01426h; COD 7701556), with its Sr replaced by Ca. A real crystal of the compound, if there is one, may pack or join in another way, which would probably make it less volatile. As it's used here, it's in C2/c and is made of molecules, with 2 C18H52CaN4Si4 in a primitive cell.", "method": "Plane-wave PAW DFT in VASP 6.6.1, at 520 eV, without spin–orbit coupling. rev-vdW-DF2 relaxed the crystal, with its cell and in its starting symmetry unless a mode at Γ proved clearly unstable, and the free molecule. r²SCAN-D4, r²SCAN+rVV10 and, in all but the dearest crystals, PBE0-D4 are single points on those structures. The compound is taken to stay this crystal and to evaporate whole: melting, other crystal forms, the loss of a ligand and decomposition weren't calculated, so a value doesn't show that it can be sublimed. Each molecule is in a cube that keeps it over 9 Å from its images, with a dipole correction. The crystal's k-mesh is 2×2×1 for its energies, in a primitive cell of 8.5×9.6×20.1 Å, and repeats over at least 10.5 Å for its relaxation. PBE0's exact exchange is cut off at 7 Å in both phases. No larger or smaller molecule was tried in the vapour. Its vibrations weren't calculated, so it has no vapour pressure, and the crystal's stability is untested.", "known_errors": ["In a check against measurements, rev-vdW-DF2 met our marks for enthalpies and temperatures, but missed our mark for changes between like compounds. They're mostly halides, carbonyls, cyclopentadienyls and β-diketonates, with no amide or alkoxide. Some vibrations, single points and gases' shapes were redone after its first scores.", "On 69 measured crystals the enthalpy's mean error was 13% in rev-vdW-DF2, 13% in r²SCAN-D4, 19% in r²SCAN+rVV10 and 11% in PBE0-D4, with biases of +8%, +3%, +17% and +3%. Part of that is the measurements', as two of one compound differ by 13% on average, in the 39 that have several. In rev-vdW-DF2 the change between 92 like pairs was off by 14 kJ/mol (81% of its mean size), with the right sign in 40 of the 53 changes of 10 kJ/mol or more.", "On 29, the kelvins at which a measured pressure is reached were off by 8%, 12%, 8% and 12%, in that order of methods, and the pressures by a mean 1.0, 1.6, 1.0 and 1.7 powers of ten. For the 16 metal-organics, hypothetical packings included, log10 of the calculated pressure over the measured one averaged +1.2, +1.9, +0.1 and +2.4, and 9 M(acac)3's entropies of sublimation were 12 to 20% too high, which r²SCAN+rVV10's high enthalpies offset.", "Hypothetical packings were off by 24% in 25 enthalpies and 15% in 6 temperatures, in rev-vdW-DF2. The worst temperature, ZrBr4's, was off by -44%.", "A second DFT program, our DFT code, repeated 44 early crystals' static energies on the same structures. It differed by a mean 1.5% in r²SCAN+rVV10, but was always lower in rev-vdW-DF2: by 4 to 7% for compounds with carbon, and by up to 18% for halides.", "In small crystals, 680 eV (six tested) or finer grids (five) moved the static energies by 0.6% at most. Another 3 Å on the least vacuum and the mesh's least repeat (eleven) moved them by up to 0.3%, or 2% in SbI3. A larger cell for the vibrations moved six crystals' entropies by up to 1.6%, and their lowest optical modes by up to 7%, but in 39 whose first cell had forces of over 0.04 eV/Å it moved the entropy by up to 6%, and in 17 of those a low mode by 10 to 58%. ", "For a random 30 early molecules of over 35 atoms, a longer search of the gas's shapes, from another seed, gained at most 0.6 kJ/mol (0.3% of the static energy). "], "spin": {"net_unpaired_electrons": "0", "about": "No other spin of the crystal's own molecule was calculated."}, "sublimation": [{"change": "Ca(hmds)2(tmeda), crystal → Ca(hmds)2(tmeda), gas", "static_energy_kJ_per_mol": {"rev-vdW-DF2": 160.3, "r²SCAN-D4": 143.6, "r²SCAN+rVV10": 161.4, "PBE0-D4": 138.6, "range": "22.8 kJ/mol, 15% of their mean size"}, "enthalpy_at_298_K_kJ_per_mol_guessed_as_2RT_less": {"rev-vdW-DF2": 155.3, "r²SCAN-D4": 138.7, "r²SCAN+rVV10": 156.4, "PBE0-D4": 133.7, "range": "22.7 kJ/mol, 16% of their mean size"}}], "parts_of_the_first_static_energy_kJ_per_mol": {"parting_the_rigid_molecules_in_rev-vdW-DF2": 168.3, "their_relaxing_in_the_gas_in_rev-vdW-DF2": -8.1, "the_D4_term_of_r²SCAN-D4": 93.9, "the_D4_term_of_PBE0-D4": 144.1}, "in_rev-vdW-DF2": {"mean_bonds_Å": {"relaxed_crystal": {"Ca–N": 2.451}, "gas": {"Ca–N": 2.46}}, "crystal": {"density_g_per_cm3": 1.092, "short_contacts_between_molecules_Å": {"H···H": 2.18, "C···H": 2.97, "C···C": 3.79}, "space_group": "C2/c", "hall_symbol": "-C 2yc", "cell_Å_and_degrees": [8.536, 17.287, 20.108, 90.0, 102.161, 90.0], "fractional_sites": "Ca 0.0000 0.1873 0.7500; Si 0.8954 0.1331 0.9045; Si 0.2018 0.0713 0.8688; N 0.0280 0.1234 0.8523; N 0.3402 0.8097 0.7003; C 0.1654 0.8093 0.6953; C 0.3704 0.8160 0.6307; C 0.4090 0.8773 0.7414; C 0.7240 0.2004 0.8662; C 0.7974 0.0388 0.9212; C 0.9824 0.1758 0.9913; C 0.1773 0.9626 0.8748; C 0.3500 0.1011 0.9487; C 0.3084 0.0852 0.7956; H 0.1100 0.8638 0.6724; H 0.1393 0.8027 0.7463; H 0.1108 0.7611 0.6629; H 0.3224 0.8712 0.6068; H 0.4994 0.8136 0.6314; H 0.3132 0.7673 0.5999; H 0.3670 0.9318 0.7140; H 0.3611 0.8777 0.7882; H 0.2632 0.7602 0.8594; H 0.6407 0.2039 0.9014; H 0.6543 0.1793 0.8171; H 0.8877 0.9956 0.9442; H 0.7280 0.0141 0.8733; H 0.7150 0.0470 0.9561; H 0.0715 0.1371 0.0222; H 0.8866 0.1857 0.0198; H 0.0418 0.2318 0.9872; H 0.1114 0.9460 0.9141; H 0.2957 0.9339 0.8877; H 0.1115 0.9391 0.8257; H 0.3802 0.1631 0.9480; H 0.4625 0.0680 0.9540; H 0.3020 0.0902 0.9945; H 0.3442 0.1458 0.7896; H 0.2355 0.0653 0.7465; H 0.4211 0.0517 0.8053"}, "gas": {"Ca(hmds)2(tmeda)": {"search": "The learned potential OrbMol-v2 relaxed 40 shaken starts, with any groups turned, and no other isomer tried. DFT relaxed the shape that it has in the crystal's start, and the potential's lowest. They ended within 0.3 kJ/mol.", "ligand_atoms_at_bonding_distance": "Ca has 4 N", "dipole_D": 8.0, "structure_Å": "Ca 0.253 -0.343 -0.102; Si -2.707 -1.829 1.197; Si 2.229 2.475 -1.004; Si -2.835 0.339 -0.935; Si 0.890 2.296 1.722; N -1.995 -0.737 0.093; N 1.305 1.672 0.186; N 2.292 -1.808 0.677; N 0.688 -2.227 -1.883; C 2.352 -2.168 2.105; C 3.465 -0.968 0.366; C -0.377 -3.213 -1.616; C 0.608 -1.839 -3.303; C 2.301 -3.042 -0.135; C 2.019 -2.808 -1.614; C -1.355 -2.691 2.219; C -3.863 -1.021 2.459; C -3.699 -3.225 0.383; C 2.283 1.435 -2.595; C 1.544 4.162 -1.520; C 4.041 2.762 -0.522; C -3.812 1.688 -0.040; C -4.027 -0.502 -2.145; C -1.553 1.248 -2.007; C -0.246 3.807 1.682; C 2.372 2.742 2.814; C -0.069 0.948 2.664; H 3.271 -2.746 2.332; H 1.476 -2.769 2.383; H 2.363 -1.253 2.714; H 4.408 -1.517 0.574; H 3.462 -0.661 -0.687; H 3.425 -0.053 0.970; H -0.251 -4.112 -2.257; H -1.354 -2.751 -1.808; H -0.369 -3.527 -0.565; H 0.763 -2.716 -3.965; H 1.367 -1.081 -3.534; H -0.387 -1.422 -3.513; H 3.285 -3.553 -0.045; H 1.553 -3.729 0.291; H 2.774 -2.129 -2.042; H 2.130 -3.778 -2.147; H -0.641 -3.251 1.589; H -1.808 -3.425 2.907; H -0.788 -1.975 2.836; H -4.772 -0.625 1.977; H -3.371 -0.181 2.976; H -4.185 -1.748 3.224; H -4.560 -2.831 -0.179; H -4.090 -3.921 1.145; H -3.088 -3.813 -0.322; H 2.721 0.434 -2.431; H 2.910 1.932 -3.353; H 1.281 1.308 -3.036; H 1.618 4.895 -0.700; H 0.482 4.093 -1.807; H 2.101 4.570 -2.380; H 4.560 1.821 -0.274; H 4.124 3.422 0.356; H 4.594 3.238 -1.349; H -4.666 1.270 0.516; H -4.208 2.433 -0.750; H -3.175 2.220 0.687; H -3.528 -1.305 -2.713; H -4.430 0.224 -2.871; H -4.884 -0.954 -1.620; H -0.990 0.569 -2.673; H -0.827 1.834 -1.412; H -2.064 1.968 -2.669; H 0.266 4.688 1.265; H -0.596 4.072 2.694; H -1.135 3.616 1.058; H 2.925 3.607 2.413; H 3.086 1.904 2.892; H 2.047 3.003 3.836; H 0.537 0.044 2.856; H -1.000 0.640 2.152; H -0.370 1.328 3.654"}}}, "run_times": ["r²SCAN single point on a molecule, to choose its spin, in VASP (79 atoms): 106 s on 32 vCPUs (AMD EPYC).", "rev-vdW-DF2 relaxation of a crystal and its cell in VASP (158 atoms): 2,157 s on 16 vCPUs (AMD EPYC).", "single points on a crystal, up to r²SCAN+rVV10, in VASP (158 atoms): 1,377 s on 16 vCPUs (AMD EPYC).", "single points on a crystal, up to PBE0, in VASP (158 atoms): 14,748 s on 16 vCPUs (AMD EPYC).", "rev-vdW-DF2 single point on a molecule in its crystal's shape, in VASP (79 atoms): 183 s on 32 vCPUs (Intel Xeon).", "a search of a molecule's shapes, with the learned potential OrbMol-v2 (79 atoms): 263 s on 8 vCPUs (AMD EPYC).", "rev-vdW-DF2 relaxation of a molecule in VASP, 2 runs (79 atoms): 722 to 815 s each on 32 vCPUs (AMD EPYC).", "single points on a molecule, up to r²SCAN+rVV10, in VASP (79 atoms): 510 s on 32 vCPUs (AMD EPYC).", "single points on a molecule, up to PBE0, in VASP (79 atoms): 1,731 s on 32 vCPUs (Intel Xeon)."]}